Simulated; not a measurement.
{"formula": "Ba2PuAmO6", "space_group": "Immm", "property": "Bader charges", "method": {"name": "r²SCAN+U (U = 1 eV on Pu), with Bader's analysis of the density", "program": "our DFT code", "known_error": "In our tests on over 100 crystals, our DFT code's and VASP's mean charges of an element differed by 0.01 e in the median, and by about 0.3 e at most, in perchlorates, where our DFT code's match a calculation with all the electrons."}, "notes": ["A Bader charge is not an oxidation state: in a salt it's usually smaller, and in an alloy it also counts how the atoms share the space.", "Our own script averages the atoms' charges, and gives any maximum of the density on a bond between two like atoms of a non-metal or metalloid to those atoms.", "The values leave out spin–orbit coupling.", "The remaining notes are on the crystal's structure and ground state.", "Nearly all the compounds of Am from which the hull is built are copies of like elements' compounds, so a missing competing phase is likelier than usual.", "A partly filled 5f shell has several states in r²SCAN, and a calculation can end in one that is up to 0.1 eV per atom above the lowest, with another gap and another ranking of the magnetic orders. In our tests against measurement, r²SCAN bound trivalent americium too weakly, by about 0.8 eV for each Am atom, and tetravalent by 0.4. So it can make americium divalent where it really isn't.", "The ground state's moments on plutonium and americium are the spins alone, without the orbital moments that spin–orbit coupling brings. The real moments on plutonium and americium, and their order, may be quite different, or they may vanish.", "An order of f orbitals can distort a crystal far more here than it really does.", "r²SCAN puts the filled 5f levels of americium too high and the empty ones too low, so the real gap may be much wider than r²SCAN's, as it was by 1.5 to 2 eV in our tests of three dioxides.", "r²SCAN+U can choose the wrong magnetic order, or give one to a crystal that really has none."], "values": {"mean_charges_e": {"Ba": 1.59, "Pu": 2.4, "Am": 2.28, "O": -1.31}, "mean_basin_volumes_Å3": {"Ba": 25.1, "Pu": 15.4, "Am": 15.3, "O": 15.1}}, "structure": {"cell": {"a": 6.223, "b": 6.281, "c": 8.772}, "sites": [["Ba", "4i", 0, 0, 0.2368], ["Pu", "2b", 0, 0.5, 0.5], ["Am", "2d", 0.5, 0, 0.5], ["O", "4j", 0.5, 0, 0.2521], ["O", "8n", 0.242, 0.2395, 0]], "relaxed_in": "r²SCAN+U (U = 1 eV on Pu)", "starting_structure": "a guess, made by putting other elements into another crystal's structure, with its cell estimated from like compounds, by learned potentials and a fit to DFT's volumes"}, "ground_state": {"method": "r²SCAN+U", "program": "our DFT code", "energy_above_hull_meV_per_atom": 40, "magnetic_order": "ferromagnetic"}, "notes_on_the_results": {"notes": ["The remaining notes are on the crystal's structure and ground state.", "The crystal's relaxation began in space group Fm-3m with 10 atoms in the primitive cell, and didn't keep that symmetry."]}, "run_times": {"this_property": ["Our DFT code, r²SCAN+U single point with Bader charges (10 atoms, 6×6×6 k-mesh, spin-polarised): 81 s on 4 vCPUs (Intel Xeon)."]}}